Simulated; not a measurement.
{"formula": "LaPtGa2Al", "space_group": "Imm2", "property": "surface energy and work function", "of": {"face": "(0 0 1)", "terminations": ["half a plane of La, with Ga at 0.98 Å beneath it as cut", "half a plane of La, with Pt at 1.51 Å beneath it as cut"]}, "method": {"name": "r²SCAN on a slab", "program": "dft", "known_error": "In our r²SCAN tests, work functions were 0.2 eV too low on average and up to 0.7 (37 faces of 16 crystals), and five elements' mean surface energies within 21% of measurement; compounds' are untested."}, "notes": ["The surface stress is rough: in our test on one face of a metal, it went from 0.8 to 1.9 N/m with the mesh and the thickness.", "The cut leaves half of one plane on each side, and a face that ends in a whole plane can have very different values.", "The cut breaks 21.4 La–Ga (3.21 to 3.51 Å), 10.7 La–Al (3.38 to 3.51 Å), 10.7 La–Pt (3.41 Å) and 5.4 Pt–Ga (2.50 Å) bonds per nm², for the two new faces together.", "The slab's two sides differ, so its energy and stress are their means, and any pair of numbers is in the order of the terminations.", "The slab is bare and stoichiometric. A learned potential (PET-OMat) chose its cut and starting positions, from which r²SCAN relaxed it, with its middle held. A reconstruction may have been missed, and no other thickness was tried.", "The values leave out spin–orbit coupling."], "values": {"mean_surface_energy_J_per_m2": 1.6, "work_function_eV": [2.5, 2.12], "mean_tensile_surface_stress_averaged_over_directions_N_per_m": 0.5, "outer_atoms_move_out_from_slab_middle_A": [{"La": -0.27}, {"La": -0.48}]}, "structure": {"cell": {"a": 4.287, "b": 4.359, "c": 10.728}, "sites": [["La", "2a", 0, 0, 0], ["Pt", "2a", 0, 0, 0.3589], ["Ga", "2a", 0, 0, 0.5919], ["Ga", "2b", 0, 0.5, 0.2413], ["Al", "2b", 0, 0.5, 0.7434]], "relaxed_in": "r²SCAN", "starting_structure": "a calculated one from the Alexandria database", "slab": {"atoms": 30, "thickness_A": 16.1, "surface_cell": {"a": 6.11, "b": 6.11, "gamma": 89.1}}}, "ground_state": {"method": "r²SCAN", "program": "dft", "energy_above_hull_meV_per_atom": 20, "magnetic_order": "none"}, "notes_on_the_results": {"notes": ["Another cut of this face gives 1.49 J/m², as the mean of its two sides."]}, "run_times": {"this_property": ["The learned potential PET-OMat, first guess at the structure, which DFT may not use (5 atoms): 9 s on 4 vCPUs (Intel Xeon).", "The learned potential PET-OMat, screening and relaxations of candidate slabs, 3 runs (at most 112 atoms): from 31 s (1 face) to 1.7 min (12 faces) on 16 vCPUs, summing to 3.1 min.", "r²SCAN relaxation in a fixed cell, 5 runs (cell with vacuum): from 25 s (20 atoms, 81 k-points, 5 steps) to 98 s (30 atoms, 36 k-points, 6 steps) on 16 vCPUs, summing to 4.6 min.", "r²SCAN single point, 8 runs: from 19 s (5 atoms, 2,873 k-points) to 1.9 min (40 atoms, 63 k-points, cell with vacuum) on 16 vCPUs, summing to 7.4 min.", "r²SCAN single point, 2 runs (5 atoms): 34 s (13×13×13 k-mesh) and 1.9 min (2,025 k-points) on 4 vCPUs (Intel Xeon).", "Together these used 4.2 vCPU-hours.", "These runs were for 5 cuts of its faces together."]}}